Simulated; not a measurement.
{"formula": "Ho5Ir2", "space_group": "C2/c", "property": "Mössbauer parameters", "of": {"nucleus": "193Ir"}, "method": {"name": "r²SCAN", "program": "our DFT code", "known_error": "These runs use's own PAW data, which differ from the ground state's."}, "notes": ["Spin–orbit coupling is left out, which can move the gradients at and beside Ir. In our tests it moved some heavy elements' by next to nothing, and Bi's in Bi₂Se₃ by over half.", "The remaining notes are on the crystal's structure and ground state.", "Ho is calculated as trivalent, with its 4f electrons held in the core, so their moment and levels are left out. Its PAW file is pslibrary's, regenerated with an added f projector that was set by agreement with VASP.", "The ground state's values with spin–orbit coupling are our DFT code's without it, plus the changes that VASP finds in r²SCAN, since our DFT code can't add it with our PAW files that hold 4f electrons in the core."], "values": {"sites": {"Ir": {"isomer_shift_mm_per_s": 2.75, "quadrupole_splitting_mm_per_s": 3.37, "Vzz_1e21_V_per_m2": 21.3, "asymmetry": 0.39, "Vzz_axis": "towards a neighbouring Ho"}}}, "structure": {"cell": {"a": 15.54, "b": 6.467, "c": 7.128, "beta": 96.81}, "sites": [["Ho", "4e", 0, 0.0693, 0.25], ["Ho", "8f", 0.0917, 0.3806, 0.9175], ["Ho", "8f", 0.22, 0.0648, 0.319], ["Ir", "8f", 0.1094, 0.2182, 0.5723]], "relaxed_in": "r²SCAN", "starting_structure": "a calculated one from the Materials Project"}, "ground_state": {"method": "r²SCAN", "program": "our DFT code", "energy_above_hull_meV_per_atom": null, "magnetic_order_without_4f_moments": "none"}, "notes_on_the_results": {"notes": ["The parameters are for atoms at rest. Velocities are for the γ ray of 73 keV. The splitting has the sign of eQVzz, for the ground level's tabulated quadrupole moment Q of +751 mb (Stone, IAEA, INDC(NDS)-0833, 2021).", "By Löwdin's projections in our DFT code, Ir's d orbitals hold 8.13 electrons, and dxy + dx²−y² − (dxz + dyz)/2 − dz² is +0.01, with z along the axis of Vzz. These counts move charge from anions to cations, so they compare only between sites with like neighbours, and to about 0.03 electron. A positive imbalance makes Vzz more positive, but uneven p orbitals, which aren't counted, often outweigh it.", "The isomer shift is against Ir metal, from the density at the nucleus by a straight line that is fitted to the measured shifts of 7 sites. So few sites make the known error itself unsure, and five of them are complex ions, which we calculated in salts of our own choice. Any hyperfine field from the 4f moments of Ho is left out.", "The remaining notes are on the crystal's structure and ground state.", "We don't give the energy above the hull, which is in doubt."]}, "run_times": {"this_property": ["Our DFT code, r²SCAN single point with electric field gradients (14 atoms, 540 k-points): 84 s on 16 vCPUs (Intel Xeon).", "Our DFT code, r²SCAN single point with electric field gradients on a coarser k-mesh as a check (14 atoms, 240 k-points): 83 s on 4 vCPUs (Intel Xeon).", "Our DFT code, r²SCAN single point (14 atoms, 240 k-points): 20 s on 16 vCPUs (AMD EPYC).", "Together these used 33 vCPU-minutes."]}}